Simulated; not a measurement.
{"formula": "Ba4Cu3TiO9", "space_group": "Pm-3n", "property": "a calculation that gave no result", "of": {"calculation": "magnetocrystalline anisotropy", "settings": {"functional": "r2SCAN", "self-consistent": false}}, "method": {"name": "magnetocrystalline anisotropy, for the crystal as relaxed in r²SCAN+U (U = 3 eV on Cu and 1.4 eV on Ti)", "program": "dft"}, "notes": ["The remaining notes are on the crystal's structure and ground state.", "In our tests on ten oxides and oxychlorides of divalent Cu, the gap in r²SCAN with a U missed measured ones by 0.4 eV on average, and was from 1.0 too narrow to 0.4 too wide.", "r²SCAN+U can choose the wrong magnetic order, or give one to a crystal that really has none."], "structure": {"cell": {"a": 7.892}, "sites": [["Ba", "8e", 0.25, 0.25, 0.25], ["Cu", "6b", 0, 0.5, 0.5], ["Ti", "2a", 0, 0, 0], ["O", "6c", 0.25, 0, 0.5], ["O", "12f", 0.2528, 0, 0]], "relaxed_in": "r²SCAN+U (U = 3 eV on Cu and 1.4 eV on Ti)", "starting_structure": "a calculated one from the Materials Project"}, "ground_state": {"method": "r²SCAN+U", "program": "dft", "energy_above_hull_meV_per_atom": 20, "magnetic_order": "antiferromagnetic"}, "notes_on_the_results": {"notes": ["It gave no orbital moments. These values may be far off, even in sign, since it is an insulator whose Cu has 5 of one spin's d orbitals, and 4 of the other's, over 80% full. In r²SCAN the spin moments within atomic spheres are Cu ±0.49, Ti ±0.05, O2 ±0.06 μB. This calculation leaves out the U, so its moments and gap differ from the ground state's. Without spin–orbit coupling, and on a rough k-mesh, the gap is about 1.0 eV. The crystal and its order are cubic, so to second order in the coupling no direction is favoured. The fourth-order constant that is left isn't calculated. No orbital moments are given, since they come from second variation, which fails for this crystal. The finest k-mesh has 27 points, with a smearing of 0.05 eV."]}, "run_times": {"this_calculation": ["r²SCAN single point with force-theorem magnetic anisotropy, stopped by an error (34 atoms, 3×3×3 k-mesh, spin-polarised): 49 s on 16 vCPUs (AMD EPYC).", "r²SCAN single point (34 atoms, 3×3×3 k-mesh, spin-polarised): 82 s on 4 vCPUs (AMD EPYC).", "Together these used 19 vCPU-minutes."]}}